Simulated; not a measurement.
{"formula": "NaYb2F7", "space_group": "Cmm2", "property": "effective masses", "method": {"name": "r²SCAN without spin–orbit coupling or phonons, as the bare bands' conductivity masses, averaged over each edge's carriers at 300 K", "program": "The DFT code and BoltzTraP2 26.3.1"}, "notes": ["A carrier's mass is the harmonic mean over directions.", "The distance to the next band is the least at one k-point, among the states within 0.1 eV of the edge.", "The masses are averaged over magnetic domains.", "Spin–orbit coupling on its heavy atoms can change the masses markedly.", "The moments are held in their order, which a real crystal may have lost at 300 K. Another order, even of nearly the same energy, can halve or double a heavy mass.", "Values are capped at 50 mₑ. A heavier mass is only rough, and the interpolation's noise can make it far too light.", "The remaining notes are on the crystal's structure and ground state.", "r²SCAN binds trivalent Yb too weakly, by about 0.6 eV for each Yb atom beyond its usual error, and divalent YbCl₂ by 0.4, in our tests against measurement. It also puts Yb's filled 4f levels too high, which narrows the gap of a compound of divalent Yb or closes it.", "Beside the open 4f shell of trivalent Ce, Eu or Yb, the gap in r²SCAN usually opens at the 4f levels, and was 4 to 8 times too narrow in our tests on five oxides.", "With spin–orbit coupling a gap in r²SCAN is usually too narrow, so it needn't be nearer the real one than the gap without.", "r²SCAN can choose the wrong magnetic order, or give one to a crystal that really has none."], "caution": "Some of these results are doubtful; see the notes after them.", "structure": {"cell": {"a": 6.909, "b": 11.42, "c": 4.286}, "sites": [["Na", "2a", 0, 0, 0], ["Yb", "4e", 0, 0.3099, 0.1109], ["F", "2b", 0, 0.5, 0.1041], ["F", "4e", 0, 0.3031, 0.6103], ["F", "8f", 0.1879, 0.1487, 0.1054]], "relaxed_in": "r²SCAN", "starting_structure": "a guess, made by putting other elements into another crystal's structure, and relaxing or resizing it with learned potentials"}, "values": {"electron_mass_mₑ": 36, "electron_masses_by_direction_mₑ": {"along c": 13, "along b": "over 50", "along a": "over 50"}, "electron_density_of_states_mass_mₑ": 24, "effective_density_of_conduction_states_at_300_K_per_cm3": 2.9e+21, "distance_to_the_next_conduction_band_of_its_spin_eV": 0.0, "hole_mass_mₑ": 16, "hole_masses_by_direction_mₑ": {"along c": 5.8, "along b": "over 50", "along a": "over 50"}, "hole_density_of_states_mass_mₑ": 12, "effective_density_of_valence_states_at_300_K_per_cm3": 1e+21, "distance_to_the_next_valence_band_of_its_spin_eV": 0.01}, "ground_state": {"method": "r²SCAN", "program": "dft", "energy_above_hull_meV_per_atom": 57, "magnetic_order": "antiferromagnetic", "kind_of_order_is_decided_in_this_method": false}, "notes_on_the_results": {"notes": ["Electrons: 12.6 mₑ along c, 330 along b and 860 along a, with a harmonic mean of 35.8. Their density-of-states mass, with all bands and valleys, is 23.8 mₑ. At the edge's own wavevector, the next band of its spin lies 0.03 eV higher. Among the states within 0.1 eV of the edge, that vertical distance falls to zero.", "Holes: 5.81 mₑ along c, 91 along b and 230 along a, with a harmonic mean of 16.0. Their density-of-states mass, with all bands and valleys, is 11.7 mₑ. At the edge's own wavevector, the next band of its spin lies 0.05 eV lower. Among the states within 0.1 eV of the edge, that vertical distance falls to about 0.01 eV.", "The magnetic cell is twice as large as the crystal's primitive cell. That folds the bands, so the next band can be the same one, brought from another wavevector.", "The remaining notes are on the crystal's structure and ground state.", "The magnetic order is undecided, since the states that were compared may fill their orbitals differently."], "on_the_method": {"known_error": "We have no test on magnets or on bands as narrow as its electrons' and holes', whose masses depend strongly on the functional, and whose real carriers often hop as small polarons."}}, "run_times": {"this_property": ["r²SCAN single point with band energies, 4 runs (20 atoms, 162 k-points, spin-polarised): from 50 s (bands at 50 k-points) to 2.4 min (bands at 320 k-points) on 16 vCPUs (AMD EPYC), summing to 7.0 min.", "BoltzTraP2, band interpolation and Boltzmann transport (20 atoms, 16 bands, 133 irreducible k-points): 6 s on 4 vCPUs (AMD EPYC).", "Together these used 1.9 vCPU-hours."]}}